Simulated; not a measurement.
{"material": "amorphous SiO₂/largely crystalline HfO₂ with an oxide layer of 75% Th and 25% B", "family": "dipole layers between amorphous silica and largely crystalline hafnia", "design": {"dopant": "B", "codopant": "Th", "share": 75}, "added_cations_1e14_per_cm2": {"B": 1.81, "Th": 5.44}, "method": "Learned potentials made this structure. NEP89 quenched the two films, and PET-MAD relaxed them, and then, with every mass set to 25 u, melted the middle of the stack at 5000 K, held it at 3200 K for 4.5 ps, cooled it to 1400 K in 9 ps and then to 100 K, and relaxed it. r²SCAN at 500 eV (PAW, Γ point, dipole correction) then relaxed it for up to 12 steps, towards 0.12 eV/Å. Atoms tagged 0 stayed where the potentials put them, and those tagged 2 moved as one body. The undoped stacks' and crystalline oxides' values were calculated beforehand in the DFT code, with the same PAW files. A threshold shift is the vacuum step of a blank, which is the same stack with a layer of HfO₂, less this stack's.", "check_against_measurements": "This method missed its check: for six elements, differences between mean shifts were 0.32 V off, where 0.25 was allowed and predicting no change gives 0.44. That supports a large change's direction, and not its size. The other quantities are unchecked. No measured shift was compared for B. No measured shift was compared for Th.", "limits": "There is no silicon channel, gate metal or fixed charge, and the layer was put at the interface by hand. The potentials have no explicit long-range electrostatics. PET-MAD's energies favour large dipoles more than r²SCAN's do, so it probably exaggerates differences between layers. The slab's free faces can set its gap. The melt's height is fixed by an assumed volume for each oxide, which the added thickness mostly repeats.", "note": "This is one small glass. Its step scatters from glass to glass by 0.6 to 1.2 V, depending on the layer, so only the mean of many is a prediction. A state's shares are as the DFT code divides it among the atoms, and another division would give other shares.", "zero_of_the_shifts": "The blank only adds HfO₂ to HfO₂, which should shift nothing, yet its vacuum step lies 0.26 ± 0.05 V from that of the stack with no layer, for an unknown cause. So the zero of these shifts is unsure by about that much, and those from the blank were mostly more negative than the measured ones.", "threshold_shift_of_all_cells_V": {"mean": -0.376, "standard_error": 0.064, "cells": 128, "mean_from_the_stack_with_no_layer": -0.111}, "r2SCAN": {"vacuum_step_hafnia_less_silica_eV": -0.677, "slab_gap_eV": 4.344, "highest_filled_state_shares": {"O": 0.95, "Si": 0.0, "Hf": 0.05, "Th": 0.0, "B": 0.0}, "lowest_empty_state_shares": {"O": 0.35, "Si": 0.0, "Hf": 0.29, "Th": 0.35, "B": 0.0}, "threshold_shift_V": -0.963, "largest_force_left_eV_per_angstrom": 0.467, "dopants": {"B": {"effective_coordination_number": 2.98, "oxygen_bond_angstrom": 1.37, "share_of_its_oxygens_on_Si": 0.33, "share_of_its_oxygens_on_Hf": 0.67}, "Th": {"effective_coordination_number": 5.32, "oxygen_bond_angstrom": 2.316, "share_of_its_oxygens_on_Si": 0.26, "share_of_its_oxygens_on_Hf": 0.7}}, "Si_O_Si_bridges": 43, "oxygens_on_one_Si": 10, "O_O_bonds": 0}, "HSE06_on_that_structure": {"vacuum_step_hafnia_less_silica_eV": -0.79, "slab_gap_eV": 5.491}, "structure_from_the_learned_potentials": {"cell_angstrom": [10.5, 10.5, 30.0], "elements": "O O Si O Si O Si O O O O Si O Si O O Si O O O O O O Si O O O O Si O O O Si Si Si O O Si O O Si O Si O O Si Si O O Si O Si Si O Si Si O O O O O O O O O O O Si O O Si Si O O Hf Hf O O O Hf Hf O O O O Hf Hf O Hf O Hf Hf O O O O O O O Hf Hf O O O O O O O O O Hf Hf O O O Hf Hf O O Hf O Hf O O O O Hf O Hf Hf O Hf Hf O O O O O Hf O Hf O O O Th O O Th O B O O O Th O O B Th O O O O Th O O O Th", "tags": "00001100111011010101000000110000100001011011001110101111010001100100101011122122111212212221211121221111211112211212122221222111222112221212122111111111111111111111111", "positions_angstrom": [[2.664, 7.051, 7.698], [5.564, 3.476, 8.17], [6.219, 0.589, 7.2], [2.446, 10.055, 9.11], [2.006, 4.164, 14.874], [6.405, 9.506, 10.055], [6.163, 3.412, 6.669], [1.375, 8.033, 5.666], [8.731, 0.675, 10.298], [6.834, 6.852, 10.268], [9.828, 4.47, 13.265], [8.824, 4.387, 7.487], [3.318, 3.418, 12.8], [4.678, 3.992, 12.171], [7.292, 1.156, 8.312], [0.886, 5.313, 11.118], [5.41, 6.345, 6.176], [4.305, 7.429, 9.854], [6.736, 7.254, 5.866], [0.474, 10.203, 10.514], [0.376, 8.959, 7.917], [8.032, 5.595, 8.167], [9.531, 3.603, 8.728], [0.558, 3.048, 8.75], [3.46, 4.846, 8.748], [6.916, 9.828, 6.465], [10.497, 7.02, 12.48], [5.955, 3.18, 12.773], [0.179, 8.973, 6.319], [4.008, 6.889, 5.482], [3.392, 2.081, 8.77], [5.607, 4.732, 5.852], [0.5, 5.443, 12.761], [7.649, 8.38, 6.657], [3.836, 6.4, 8.625], [9.908, 4.815, 6.347], [5.872, 1.86, 6.203], [10.178, 1.082, 10.842], [5.21, 6.528, 7.774], [1.306, 7.832, 10.133], [6.03, 1.565, 12.466], [7.77, 8.082, 8.268], [5.726, 8.032, 10.511], [9.439, 6.864, 9.973], [9.162, 8.438, 6.02], [3.307, 0.58, 8.148], [8.034, 6.815, 9.207], [0.819, 4.62, 15.973], [10.294, 1.38, 12.422], [0.934, 4.253, 6.241], [1.778, 5.353, 13.751], [4.21, 3.451, 9.034], [7.178, 0.499, 9.868], [4.106, 7.393, 14.258], [1.09, 9.239, 9.357], [5.324, 6.888, 13.239], [0.987, 2.714, 5.62], [4.579, 3.589, 10.593], [1.383, 4.032, 7.771], [1.86, 5.415, 5.608], [4.829, 0.07, 7.896], [0.627, 2.39, 10.282], [6.423, 1.47, 10.883], [2.594, 0.757, 6.692], [7.766, 3.491, 6.688], [7.174, 0.99, 13.49], [0.278, 0.039, 5.812], [2.464, 6.873, 6.078], [5.512, 8.061, 12.116], [0.528, 1.597, 8.001], [0.274, 6.827, 10.862], [1.073, 1.298, 6.471], [1.367, 2.747, 14.341], [1.844, 6.594, 16.945], [8.967, 1.497, 20.33], [2.41, 8.724, 24.098], [0.94, 8.727, 22.704], [6.006, 3.598, 17.58], [8.91, 8.735, 22.497], [2.412, 1.722, 24.097], [8.616, 8.549, 20.462], [7.752, 6.66, 20.267], [2.129, 3.166, 20.223], [1.264, 10.476, 24.518], [7.166, 2.16, 19.517], [2.411, 5.22, 24.095], [10.328, 3.474, 22.982], [4.462, 1.667, 18.763], [7.665, 5.226, 24.082], [3.709, 6.973, 24.467], [5.074, 6.975, 22.992], [9.422, 5.278, 20.247], [3.708, 10.473, 24.472], [5.287, 1.482, 15.735], [0.603, 5.577, 19.199], [2.468, 7.64, 19.27], [8.911, 1.725, 22.5], [4.9, 0.046, 20.909], [0.943, 5.223, 22.699], [5.072, 10.474, 22.994], [7.883, 2.899, 17.514], [6.62, 6.575, 14.159], [7.04, 0.088, 17.477], [6.259, 6.559, 17.427], [3.656, 8.728, 22.512], [4.561, 0.903, 12.559], [4.65, 6.918, 20.818], [9.385, 1.456, 18.336], [9.841, 3.382, 20.855], [6.186, 8.726, 22.698], [5.075, 3.474, 22.991], [3.318, 1.64, 20.42], [4.82, 9.042, 18.729], [6.188, 1.723, 22.705], [8.314, 4.524, 18.754], [10.33, 6.975, 22.98], [3.672, 8.89, 20.399], [8.961, 6.978, 24.45], [6.518, 10.472, 24.516], [7.663, 8.726, 24.083], [8.914, 5.227, 22.497], [4.262, 2.646, 16.841], [1.264, 3.475, 24.518], [8.96, 10.477, 24.46], [3.66, 1.721, 22.511], [10.248, 7.211, 20.817], [1.874, 0.002, 15.955], [4.834, 5.568, 12.444], [7.666, 1.724, 24.087], [10.326, 10.477, 22.984], [3.708, 3.47, 24.467], [6.043, 0.391, 19.136], [0.582, 7.608, 18.415], [6.188, 5.226, 22.697], [6.519, 3.478, 24.513], [1.267, 6.972, 24.513], [4.825, 3.653, 20.853], [8.959, 3.476, 24.453], [6.72, 0.144, 15.349], [3.66, 5.221, 22.511], [9.304, 10.266, 17.043], [0.942, 1.726, 22.702], [6.52, 6.976, 24.511], [5.425, 9.243, 14.844], [7.882, 6.465, 15.929], [3.336, 8.901, 15.908], [7.538, 10.232, 20.316], [9.522, 2.513, 14.333], [2.396, 10.414, 20.252], [0.761, 5.842, 16.549], [10.07, 6.5, 16.862], [9.278, 8.634, 18.566], [8.364, 4.2, 15.968], [4.078, 7.27, 17.428], [9.999, 10.37, 20.89], [2.617, 1.518, 16.848], [4.248, 8.61, 14.903], [2.426, 1.443, 12.552], [2.246, 10.492, 14.011], [8.222, 1.562, 15.939], [10.489, 0.653, 15.615], [0.785, 9.318, 17.265], [6.094, 5.024, 19.54], [4.014, 5.296, 18.552], [8.227, 9.103, 15.766], [3.414, 4.08, 15.647], [2.681, 5.23, 20.344]]}, "structure_after_r2SCAN": {"cell_angstrom": [10.5, 10.5, 30.0], "elements": "O O Si O Si O Si O O O O Si O Si O O Si O O O O O O Si O O O O Si O O O Si Si Si O O Si O O Si O Si O O Si Si O O Si O Si Si O Si Si O O O O O O O O O O O Si O O Si Si O O Hf Hf O O O Hf Hf O O O O Hf Hf O Hf O Hf Hf O O O O O O O Hf Hf O O O O O O O O O Hf Hf O O O Hf Hf O O Hf O Hf O O O O Hf O Hf Hf O Hf Hf O O O O O Hf O Hf O O O Th O O Th O B O O O Th O O B Th O O O O Th O O O Th", "tags": "00001100111011010101000000110000100001011011001110101111010001100100101011122122111212212221211121221111211112211212122221222111222112221212122111111111111111111111111", "positions_angstrom": [[2.664, 7.051, 7.698], [5.564, 3.476, 8.17], [6.219, 0.589, 7.2], [2.446, 10.055, 9.11], [1.49, 4.158, 14.923], [6.373, 9.512, 10.039], [6.163, 3.412, 6.669], [1.375, 8.033, 5.666], [8.7, 0.617, 10.244], [6.826, 6.861, 10.27], [9.51, 4.431, 13.14], [8.824, 4.387, 7.487], [3.203, 3.528, 12.85], [4.553, 4.034, 12.158], [7.292, 1.156, 8.312], [0.751, 5.302, 11.134], [5.41, 6.345, 6.176], [4.297, 7.438, 9.84], [6.736, 7.254, 5.866], [0.457, 10.216, 10.503], [0.376, 8.959, 7.917], [8.032, 5.595, 8.167], [9.531, 3.603, 8.728], [0.558, 3.048, 8.75], [3.46, 4.846, 8.748], [6.916, 9.828, 6.465], [10.298, 7.03, 12.432], [5.858, 3.23, 12.718], [0.179, 8.973, 6.319], [4.008, 6.889, 5.482], [3.392, 2.081, 8.77], [5.607, 4.732, 5.852], [0.193, 5.431, 12.732], [7.649, 8.38, 6.657], [3.836, 6.4, 8.625], [9.908, 4.815, 6.347], [5.872, 1.86, 6.203], [10.116, 1.069, 10.809], [5.21, 6.528, 7.774], [1.298, 7.841, 10.167], [5.871, 1.621, 12.367], [7.77, 8.082, 8.268], [5.711, 8.039, 10.508], [9.449, 6.902, 9.893], [9.162, 8.438, 6.02], [3.307, 0.58, 8.148], [8.017, 6.816, 9.202], [0.174, 4.508, 15.909], [10.099, 1.406, 12.371], [0.934, 4.253, 6.241], [1.391, 5.359, 13.823], [4.21, 3.451, 9.034], [7.144, 0.491, 9.851], [3.751, 7.4, 13.985], [1.088, 9.24, 9.365], [5.096, 6.914, 13.17], [0.987, 2.714, 5.62], [4.47, 3.539, 10.605], [1.383, 4.032, 7.771], [1.86, 5.415, 5.608], [4.829, 0.07, 7.896], [0.626, 2.376, 10.28], [6.391, 1.507, 10.825], [2.594, 0.757, 6.692], [7.766, 3.491, 6.688], [6.952, 0.989, 13.425], [0.278, 0.039, 5.812], [2.464, 6.873, 6.078], [5.493, 8.097, 12.109], [0.528, 1.597, 8.001], [0.225, 6.843, 10.855], [1.073, 1.298, 6.471], [1.034, 2.736, 14.278], [1.169, 6.478, 16.88], [8.11, 1.508, 20.344], [1.435, 8.734, 24.1], [-0.035, 8.737, 22.707], [5.333, 3.607, 17.451], [7.936, 8.745, 22.5], [1.437, 1.732, 24.1], [7.849, 8.559, 20.41], [6.95, 6.631, 20.12], [1.234, 3.198, 20.155], [0.29, 10.486, 24.521], [6.362, 2.279, 19.55], [1.436, 5.23, 24.098], [9.353, 3.484, 22.985], [3.67, 1.781, 18.722], [6.69, 5.236, 24.084], [2.734, 6.983, 24.47], [4.099, 6.985, 22.994], [8.582, 5.3, 20.165], [2.733, 10.484, 24.475], [4.804, 1.759, 15.288], [-0.235, 5.646, 19.148], [1.666, 7.688, 19.182], [7.936, 1.735, 22.502], [4.03, 0.098, 20.903], [-0.032, 5.233, 22.702], [4.097, 10.484, 22.997], [7.156, 2.659, 17.452], [6.218, 6.527, 14.265], [6.03, 0.622, 17.354], [5.431, 6.439, 17.524], [2.682, 8.738, 22.514], [4.4, 0.98, 12.406], [3.663, 6.977, 20.849], [8.628, 1.408, 18.367], [8.91, 3.409, 20.838], [5.211, 8.736, 22.701], [4.1, 3.484, 22.994], [2.48, 1.732, 20.381], [4.038, 9.114, 18.72], [5.214, 1.733, 22.708], [7.57, 4.53, 18.551], [9.355, 6.985, 22.983], [2.817, 8.945, 20.386], [7.986, 6.988, 24.452], [5.543, 10.483, 24.519], [6.688, 8.736, 24.086], [7.939, 5.237, 22.499], [3.72, 2.529, 16.676], [0.289, 3.485, 24.521], [7.985, 10.488, 24.463], [2.686, 1.732, 22.514], [9.363, 7.173, 20.881], [1.362, -0.216, 15.66], [4.726, 5.623, 12.267], [6.691, 1.734, 24.09], [9.351, 10.488, 22.987], [2.734, 3.48, 24.47], [5.156, 0.396, 19.121], [-0.151, 7.599, 18.254], [5.214, 5.236, 22.7], [5.544, 3.488, 24.515], [0.292, 6.982, 24.516], [3.866, 3.603, 20.862], [7.984, 3.486, 24.456], [6.157, 0.236, 15.237], [2.685, 5.231, 22.514], [8.832, 10.314, 16.93], [-0.033, 1.736, 22.705], [5.545, 6.987, 24.514], [4.82, 9.35, 14.814], [7.16, 6.011, 16.172], [2.75, 8.649, 15.713], [6.711, 10.21, 20.159], [9.103, 2.459, 14.244], [1.576, 10.481, 20.148], [0.09, 5.748, 16.466], [9.398, 6.427, 16.701], [8.661, 8.695, 18.547], [7.754, 3.959, 15.859], [3.346, 7.222, 17.454], [9.11, 10.358, 20.902], [2.242, 1.199, 16.55], [3.759, 8.537, 14.75], [2.264, 1.571, 12.545], [1.913, 10.427, 13.785], [7.808, 1.458, 15.896], [10.033, 0.616, 15.432], [0.16, 9.196, 17.014], [5.317, 4.776, 19.457], [3.255, 5.263, 18.635], [7.535, 9.303, 15.907], [2.824, 4.122, 15.806], [1.828, 5.259, 20.342]]}, "run_times": ["melt and quench of 2 cells with the learned potential PET-MAD, 64 runs (167 atoms): 2,367 to 5,486 s each on 4 vCPUs (AMD EPYC, Intel Xeon).", "r²SCAN relaxation, 128 runs (167 atoms): 151 to 1,305 s each on 16 vCPUs (AMD EPYC, Intel Xeon).", "HSE06 single point, 4 runs (167 atoms): 779 to 1,494 s each on 16 vCPUs (AMD EPYC, Intel Xeon)."]}